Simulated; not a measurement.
{"formula": "PdU2S4", "space_group": "Fdd2", "property": "surface energy and band edges", "of": {"face": "(1 1 1)", "terminations": ["half a plane of U, with S at 0.57 Å beneath it as cut", "half a plane of U, with PdS at 0.99 Å beneath it as cut"]}, "method": {"name": "r²SCAN on a slab", "program": "dft", "known_error": "Magnets with a gap are untested, and on ten faces of other crystals ionisation energies were on average 0.8 eV too low in r²SCAN and 0.4 eV off in HSE06, and up to 1.7 and 1.1 too low."}, "notes": ["The slab was started in the crystal's magnetic order, and no other was tried at the face.", "Its f electrons can settle in other orbitals than the crystal's, which isn't checked directly. In our tests that moved a metal's surface energy by about 0.1 J/m², and made an oxide's far too high.", "The band edges given are the crystal's own.", "The surface stress is rough: in our test on one face of a metal, it went from 0.8 to 1.9 N/m with the mesh and the thickness.", "The moments are sizes, for each element's outermost atoms, however deep those lie. Each is within a sphere whose radius is about 0.4 of its atom's shortest bond, so a change in that bond at the face changes the value by that alone.", "The cut leaves half of one plane on each side, and a face that ends in a whole plane can have very different values.", "The slab's two sides differ, so its energy and stress are their means, and any pair of numbers is in the order of the terminations.", "The slab's atoms weren't shaken in DFT, so any distortion that orders the orbitals at the face may have been missed. In our tests with a U on six faces whose ions have a choice of orbitals, shaking lowered two surface energies, by 12 and 23%.", "The slab is bare and stoichiometric. A learned potential (PET-OMat) chose its cut and starting positions, from which r²SCAN relaxed it, with its middle held. A reconstruction may have been missed.", "The remaining notes are on the crystal's structure and ground state.", "A partly filled 5f shell has several states in r²SCAN, and a calculation can end in one that is up to 0.1 eV per atom above the lowest, with another gap and another ranking of the magnetic orders.", "The ground state's moments on uranium are the spins alone, without the orbital moments that spin–orbit coupling brings. The real moments on uranium, and their order, may be quite different, or they may vanish.", "r²SCAN puts the filled 5f levels of uranium too high and the empty ones too low, so the real gap may be much wider than r²SCAN's.", "With spin–orbit coupling a gap in r²SCAN is usually too narrow, so it needn't be nearer the real one than the gap without.", "r²SCAN can choose the wrong magnetic order, or give one to a crystal that really has none."], "caution": "Some of these results are doubtful; see the notes after them.", "values": {"mean_surface_energy_J_per_m2": 0.76, "ionisation_energy_eV": [4.16, 3.68], "electron_affinity_eV": [4.05, 3.57], "work_function_eV": [4.19, 3.71], "mean_tensile_surface_stress_averaged_over_directions_N_per_m": 0.2, "outer_atoms_move_out_from_slab_middle_A": [{"U": -0.62}, {"U": -0.36}], "moment_within_spheres_of_topmost_atoms_μB": [{"U": 2.04}, {"U": 2.45}], "their_moment_within_spheres_in_the_crystal_μB": [{"U": 1.94}, {"U": 1.94}]}, "structure": {"cell": {"a": 10.788, "b": 13.202, "c": 8.473}, "sites": [["Pd", "8a", 0, 0, 0], ["U", "16b", 0.0452, 0.2255, 0.8902], ["S", "16b", 0.0295, 0.1258, 0.6029], ["S", "16b", 0.0828, 0.1388, 0.1846]], "relaxed_in": "r²SCAN", "starting_structure": "a measured one from the Crystallography Open Database", "slab": {"atoms": 84, "thickness_A": 17.8, "surface_cell": {"a": 7.84, "b": 13.34, "gamma": 104.2}}}, "ground_state": {"method": "r²SCAN", "program": "dft", "energy_above_hull_meV_per_atom": 0, "magnetic_order": "ferromagnetic"}, "notes_on_the_results": {"notes": ["The slab has no gap. That may be because its faces have states of their own or charge passes between them, but also because its d or f electrons have filled other orbitals than in the crystal, so all its values are doubtful.", "A calculation of the band edges in HSE06 failed.", "The final run, on a finer mesh than the relaxation's, leaves forces of up to 0.09 eV/Å, so the moves are rough.", "The cut breaks 10.8 U–S (2.76 to 2.88 Å) and 2.0 Pd–S (2.57 Å) bonds per nm², besides 3.9 Pd–U (3.16 to 3.41 Å) contacts, for the two new faces together.", "The values leave out spin–orbit coupling, which takes the crystal's gap from 0.11 to 0.00 eV, and can move both band edges. If it inverts the bands, the real face may have states that cross the gap.", "Another cut of this face, which the learned potential puts about as low or lower, wasn't calculated to the end or failed a check."]}, "run_times": {"this_property": ["The learned potential PET-OMat, first guess at the structure, which DFT may not use (14 atoms): 10 s on 4 vCPUs (AMD EPYC).", "The learned potential PET-OMat, screening and relaxations of candidate slabs, 4 runs (at most 96 atoms): from 46 s (1 face) to 3.9 min (13 faces) on 16 vCPUs (Intel Xeon), summing to 7.1 min.", "r²SCAN single point, 19 runs (spin-polarised): from 2.2 min (14 atoms, 120 k-points) to 60 min (84 atoms, 12 k-points, cell with vacuum) on 16 vCPUs (Intel Xeon), summing to 5.4 h.", "r²SCAN single point, 6 runs (spin-polarised): from 26 min (28 atoms, 385 k-points) to 84 min (112 atoms, 24 k-points, cell with vacuum) on 32 vCPUs (Intel Xeon), summing to 5.2 h.", "r²SCAN relaxation in a fixed cell, 7 runs (spin-polarised, cell with vacuum): from 6.3 min (56 atoms, 6 k-points, 9 steps) to 27 min (70 atoms, 8 k-points, 8 steps) on 16 vCPUs, summing to 2.1 h.", "r²SCAN relaxation in a fixed cell, 2 runs (spin-polarised, cell with vacuum): 25 min (84 atoms, 15 k-points, 6 steps) and 58 min (112 atoms, 12 k-points, 13 steps) on 32 vCPUs (Intel Xeon).", "r²SCAN single point with band energies (70 atoms, 42 k-points, bands at 14 k-points, spin-polarised, cell with vacuum): 33 min on 16 vCPUs (Intel Xeon).", "r²SCAN single point with band energies, 2 runs (14 atoms, bands at 1 k-point, spin-polarised): 51 s (3×3×3 k-mesh) and 82 s (75 k-points) on 4 vCPUs (Intel Xeon).", "HSE06 single point with band energies (14 atoms, 3×3×3 k-mesh, bands at 1 k-point, spin-polarised): 20 min on 16 vCPUs (AMD EPYC).", "PBEsol+U single point, 2 runs (14 atoms, 16 k-points, spin-polarised): 28 s to 3.7 min each on 4 vCPUs (AMD EPYC).", "PBEsol+U search for the lowest filling of the orbitals (14 atoms, 16 k-points, spin-polarised, light settings): 5.8 min on 4 vCPUs (AMD EPYC).", "HSE06 single point with band energies, with its SCF unconverged, 2 runs (14 atoms, 3×3×3 k-mesh, bands at 1 k-point, spin-polarised): 2.0 to 3.9 min each on 16 vCPUs (Intel Xeon).", "HSE06 single point, with its SCF unconverged, 2 runs (42 atoms, 6 k-points, spin-polarised, cell with vacuum): 14 to 17 min each on 16 vCPUs (Intel Xeon).", "HSE06 single point, with its SCF unconverged, 4 runs (6 k-points, spin-polarised, cell with vacuum): from 21 min (56 atoms) to 2.1 h (70 atoms) on 32 vCPUs (Intel Xeon), summing to 4.4 h.", "r²SCAN single point, with its SCF unconverged, 2 runs (112 atoms, 10 k-points, spin-polarised, cell with vacuum): 76 min to 2.8 h each on 32 vCPUs (Intel Xeon).", "r²SCAN single point, out of memory (112 atoms, 10 k-points, spin-polarised, cell with vacuum): 2 s on 32 vCPUs (Intel Xeon).", "Together these used 626 vCPU-hours.", "These runs were for 5 cuts of its faces together."]}}